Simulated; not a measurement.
{"formula": "Cs2NaCaBr5", "space_group": "Cmc2_1", "property": "electric field gradients and quadrupole couplings", "method": {"name": "r²SCAN+rVV10", "program": "dft", "known_error": "In our tests on 74 crystals, 83 quadrupole couplings of various elements lay typically 10% from the measured ones, and within 25% four times in five, though small ones can be far off."}, "notes": ["The gradients are for atoms at rest. Vzz is the tensor's principal value of largest size. A coupling is the size of eQVzz/h, for the isotope's tabulated quadrupole moment Q (Stone, IAEA, INDC(NDS)-0833, 2021). A site's number counts its element's sites in the structure's order.", "The remaining notes are on the crystal's structure and ground state.", "The gap of a halide in r²SCAN+rVV10 is typically 25 to 35% too narrow, by our tests."], "caution": "Some of these results are doubtful; see the notes after them.", "values": {"sites": {"Cs1": {"Vzz_1e21_V_per_m2": -8.71, "asymmetry": 0.09, "isotope": "133Cs", "quadrupole_coupling_size_MHz": 0.723, "highest_NQR_line_MHz": 0.155}, "Cs2": {"Vzz_1e21_V_per_m2": -3.78, "asymmetry": 0.09, "isotope": "133Cs", "quadrupole_coupling_size_MHz": 0.314, "highest_NQR_line_MHz": 0.067}, "Na": {"Vzz_1e21_V_per_m2": 1.03, "asymmetry": 0.74, "isotope": "23Na", "quadrupole_coupling_size_MHz": 2.59, "highest_NQR_line_MHz": 1.41}, "Ca": {"Vzz_1e21_V_per_m2": 1.32, "asymmetry": 0.23, "isotope": "43Ca", "quadrupole_coupling_size_MHz": 1.3, "highest_NQR_line_MHz": 0.278}, "Br1": {"Vzz_1e21_V_per_m2": 5.82, "asymmetry": 0.01, "Vzz_axis": "along b (towards a neighbouring Ca)", "isotope": "79Br", "quadrupole_coupling_size_MHz": 43.4, "highest_NQR_line_MHz": 21.7}, "Br2": {"Vzz_1e21_V_per_m2": -8.97, "asymmetry": 0.77, "Vzz_axis": "along b", "isotope": "79Br", "quadrupole_coupling_size_MHz": 67.0, "highest_NQR_line_MHz": 36.6}, "Br3": {"Vzz_1e21_V_per_m2": 6.96, "asymmetry": 0.89, "Vzz_axis": "along a", "isotope": "79Br", "quadrupole_coupling_size_MHz": 52.0, "highest_NQR_line_MHz": 29.2}, "Br4": {"Vzz_1e21_V_per_m2": 8.42, "asymmetry": 0.42, "Vzz_axis": "towards a neighbouring Ca", "isotope": "79Br", "quadrupole_coupling_size_MHz": 62.8, "highest_NQR_line_MHz": 32.3}, "Br5": {"Vzz_1e21_V_per_m2": 3.36, "asymmetry": 0.05, "Vzz_axis": "at 18° to its shortest bond (to Na)", "isotope": "79Br", "quadrupole_coupling_size_MHz": 25.1, "highest_NQR_line_MHz": 12.5}}}, "structure": {"cell": {"a": 4.499, "b": 19.505, "c": 14.817}, "sites": [["Cs", "4a", 0, 0.1074, 0], ["Cs", "4a", 0, 0.1399, 0.3912], ["Na", "4a", 0, 0.4875, 0.2234], ["Ca", "4a", 0, 0.2061, 0.6803], ["Br", "4a", 0, 0.0619, 0.6339], ["Br", "4a", 0, 0.2828, 0.053], ["Br", "4a", 0, 0.3143, 0.3075], ["Br", "4a", 0, 0.3551, 0.6933], ["Br", "4a", 0, 0.4937, 0.9062]], "relaxed_in": "r²SCAN+rVV10", "starting_structure": "a calculated one from the Alexandria database"}, "ground_state": {"method": "r²SCAN+rVV10", "program": "dft", "energy_above_hull_meV_per_atom": 47, "magnetic_order": "none"}, "notes_on_the_results": {"notes": ["By Löwdin's projections, Br2's p orbital along the axis of Vzz holds 1.85 electrons, and the two across it 1.80 each on average; Br3's p orbital along the axis of Vzz holds 1.81 electrons, and the two across it 1.84 each on average; Br4's p orbital along the axis of Vzz holds 1.82 electrons, and the two across it 1.84 each on average. These counts move charge from anions to cations, so they compare only between sites with like neighbours, and to about 0.03 electron. In our tests an imbalance of under 0.2 electron followed the gradient poorly.", "Where the asymmetry is near 1, Vzz's sign and axis say little.", "The remaining notes are on the crystal's structure and ground state.", "The crystal's relaxation moved far from the starting structure."]}, "run_times": {"this_property": ["r²SCAN+rVV10 single point with electric field gradients (18 atoms, 80 k-points): 12 s on 16 vCPUs (AMD EPYC).", "r²SCAN+rVV10 single point (18 atoms, 80 k-points): 49 s on 16 vCPUs (Intel Xeon).", "Together these used 16 vCPU-minutes."]}}